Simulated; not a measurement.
{"formula": "Y4CSe3", "space_group": "I4/mmm", "property": "plasma frequency and Fermi velocity", "method": {"name": "r²SCAN", "program": "The DFT code and BoltzTraP2 26.3.1", "known_error": "In our tests on 28 metals, its plasma frequencies missed the measured ones by 13% in the median and were mostly too high, most of all in the magnets Fe and FeSn, at 1.7 and 2.6 times the measured."}, "notes": ["BoltzTraP2 interpolated the bands from 278 irreducible k-points. The sums over the Fermi surface are at 300 K, without spin–orbit coupling. The plasma frequency is Drude's, unscreened. All electrons are taken to have one mean free path λ, which isn't calculated. Correlations that make electrons heavier are left out."], "caution": "The crystal's structure or ground state is in some doubt; see the notes after the results.", "structure": {"cell": {"a": 5.627, "c": 11.32}, "sites": [["Y", "4c", 0, 0.5, 0], ["Y", "4e", 0, 0, 0.2124], ["C", "2a", 0, 0, 0], ["Se", "2b", 0, 0, 0.5], ["Se", "4d", 0, 0.5, 0.25]], "relaxed_in": "r²SCAN", "starting_structure": "a calculated one, made by putting other elements into a structure from the Materials Project or the Crystallography Open Database and relaxing it with the learned potential PET-OMat"}, "values": {"plasma_frequency_eV": 4.15, "rms_fermi_velocity_1e5_m_per_s": 6.4, "resistivity_times_mean_free_path_1e-16_ohm_m2": 19.4, "lowest_plasma_frequency_eV": 3.48, "highest_plasma_frequency_eV": 4.45, "resistivity_times_mean_free_path_along_best_axis_1e-16_ohm_m2": 17.3, "resistivity_times_mean_free_path_along_worst_axis_1e-16_ohm_m2": 25.4}, "ground_state": {"method": "r²SCAN", "program": "dft", "energy_above_hull_meV_per_atom": 101, "magnetic_order": "none"}, "notes_on_the_results": {"notes": ["The plasma frequency is 4.45 eV in the ab plane and 3.48 along c, with a root mean square of 4.15. On their own k-mesh, these sums have 0.36 states per eV and atom at the Fermi level.", "The resistivity times λ is 17.3 × 10⁻¹⁶ Ω m² in the ab plane and 25.4 along c, with a harmonic mean of 19.4.", "The remaining notes are on the crystal's structure and ground state.", "Another structure of this formula, one from Alexandria in space group Cmmm, lies 89 meV per atom below the crystal."]}, "run_times": {"this_property": ["r²SCAN single point with band energies, 2 runs (8 atoms, 245 k-points): 14 s (bands at 46 k-points) and 17 s (bands at 114 k-points) on 4 vCPUs (AMD EPYC).", "r²SCAN single point with band energies, 3 runs (8 atoms, 245 k-points): from 11 s to 13 s (both of those: bands at 320 k-points) on 16 vCPUs (AMD EPYC), summing to 36 s.", "BoltzTraP2, band interpolation and Boltzmann transport, 3 runs (8 atoms, 4 bands): from 5 s (46 irreducible k-points) to 7 s (278 irreducible k-points) on 4 vCPUs (Intel Xeon), summing to 18 s.", "Together these used 13 vCPU-minutes."]}}